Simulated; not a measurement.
{"formula": "BaCaSn3", "space_group": "Cmcm", "property": "optical response and colour of a metal", "method": {"name": "r²SCAN", "program": "dft", "known_error": "In our tests on 21 metals, its reflectance near 633 nm missed the measured one by 4 percentage points in the median, but by 19 to 28 in copper, TiN and AuAl₂, and in an earlier test by 38 in VN."}, "notes": ["The spectrum is that of independent particles, without local fields or spin–orbit coupling. The free electrons' damping isn't calculated, but taken as 0.1 eV. The transitions between bands are smeared by 0.1 eV, and their lifetimes, which would smooth peaks and dips, are left out.", "A reflectance is a flat surface's at normal incidence, and the colour is that of its mirror reflection in daylight. They and ε are means over polarisations. The film is free-standing and has that mean ε, and the sunlight is AM1.5G. The sphere is far smaller than the wavelength, and a value for a range is a mean over photon energy. The dip is the lowest clear local minimum from 390 to 750 nm, and its place is only rough.", "The lowest plasmon is taken as the first energy at which ε₁ rises through zero with an ε₂ under 2, or under 5 if that zero is sharp. The strongest peak of energy loss can lie far higher. Over 8 eV ε₁ often grazes zero, so the plasmon can be many eV wide, and another zero could have counted. Its energy hasn't been tested against measurement."], "caution": "The crystal's structure or ground state is in some doubt; see the notes after the results.", "structure": {"cell": {"a": 4.906, "b": 30.669, "c": 4.545}, "sites": [["Ba", "4c", 0, 0.0806, 0.25], ["Ca", "4c", 0, 0.7954, 0.25], ["Sn", "4c", 0, 0.3695, 0.25], ["Sn", "4c", 0, 0.4721, 0.25], ["Sn", "4c", 0, 0.6902, 0.25]], "relaxed_in": "r²SCAN", "starting_structure": "a calculated one from the Alexandria database"}, "values": {"unscreened_plasma_energy_of_free_electrons_eV": 2.91, "least_unscreened_plasma_energy_over_polarisations_eV": 1.77, "polarisation_of_plasmon_and_onset": "along c", "lowest_plasmon_eV": 11.24, "interband_onset_eV": null, "reflectance_percent": {"450 nm": 44, "550 nm": 41, "633 nm": 46, "650 nm": 47}, "permittivity_at_633_nm": {"ε1": -0.01, "ε2": 14}, "dip_in_reflectance": {"wavelength_nm": 550, "reflectance_percent": 41}, "interband_ε2": {"0.5 eV": 16, "0.75 eV": 20, "1 eV": 20, "1.25 eV": 16, "1.5 eV": 18, "2 eV": 13, "3 eV": 12, "5 eV": 6.2}, "plasmonic_quality_−ε1/ε2_at_633_nm": 0.0, "colour_CIELAB": {"L*": 71, "a*": 3, "b*": -2, "C*": 4}, "sunlight_absorbed_by_an_opaque_piece_percent": 53, "daylight_through_a_10_nm_film_percent": 34, "width_of_hyperbolic_range_eV": 0.09, "absorption_of_a_small_sphere_in_water_um2_per_um3": {"400 to 700 nm": 14, "700 to 1350 nm": 7.5}, "mean_interband_ε2_from_800_to_2500_nm": 18}, "ground_state": {"method": "r²SCAN", "program": "dft", "energy_above_hull_meV_per_atom": 58, "magnetic_order": "none"}, "notes_on_the_results": {"notes": ["The free electrons' plasma energy is 2.91 eV (3.1 along a, 1.8 along b and 3.5 along c). The plasmon is given for light polarised along c, where the crystal conducts best. That polarisation's ε₁ first rises through zero at 0.70 eV, but with an ε₂ of 11 that is too damped to count as a plasmon. The lowest zero that is sharp, or has little loss, is the plasmon at 11.24 eV.", "Up to 8 eV, the mean ε₂ of the transitions between bands has local peaks of 20 at 0.9 eV and 22 at 1.7 eV. For light polarised along c, the ε₂ of the transitions between bands is already over 1 at 0.3 eV, the lowest energy that is looked at, so no onset is given. A clear window, in which it stays under 1 just above the plasmon, is looked for only where the plasmon lies under 5 eV.", "At 633 nm, by axis, ε is 5.2 + 5.6i along a, −10 + 19i along b and 4.8 + 16i along c. Depending on the polarisation, it reflects 26% along a, 65% along b and 46% along c, a contrast of 39 points.", "Between 0.5 and 5 eV, a small sphere of it in water absorbs with its most prominent peak at 1.13 eV, where its cross-section for each volume is 9.3 μm² per μm³ and ε is −1.5 + 5.6i for the polarisation that absorbs most. By 5 eV that cross-section has risen further, to 87. The sphere's plasmon needs ε₁ near −3.5 and a small ε₂.", "From 0.52 eV to 0.61 eV the crystal is hyperbolic: ε₁ is negative for one polarisation and positive for another, and in both larger in size than ε₂. The loss matters least at 0.56 eV, where ε is −25 + 17i along a, 33 + 30i along b and −15 + 15i along c. Its lower end is set by the positive ε₁, and just beyond it ε is 28 + 29i along b. Its upper end is set by the positive ε₁, and just beyond it ε is 35 + 37i along b.", "The remaining notes are on the crystal's structure and ground state.", "Another structure of this formula, a measured one (COD 4308071) in space group Cmce, lies 46 meV per atom below the crystal."]}, "run_times": {"this_property": ["r²SCAN single point with independent-particle optics (10 atoms, 168 k-points, 84-point k-mesh for the optics, 175 bands, k·p interpolation between the k-points): 2.9 min on 4 vCPUs (Intel Xeon)."]}}